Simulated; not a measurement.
{"formula": "Ca2TeO5", "space_group": "C2/c", "property": "surface energy and band edges", "of": {"face": "(1 1 -2)", "termination": "O, with 2 O at 0.21 Å beneath it as cut"}, "method": {"name": "r²SCAN on a slab, with HSE06 for the band edges that are marked so", "program": "dft", "known_error": "In our tests on ten faces, ionisation energies were on average 0.4 eV off in HSE06 and 0.8 in r²SCAN, and up to 1.1 and 1.7 too low (MgO), and seven faces' affinities 0.3 and 0.4 eV off on average, and up to 0.9 and 1.2; the surface energy is untested."}, "notes": ["The band edges are the crystal's own, and leave out the face's states in the gap.", "The cut breaks 11.6 Ca–O (2.28 to 2.55 Å) and 2.9 Te–O (1.99 Å) bonds per nm², for the two new faces together.", "The slab is bare and stoichiometric. A learned potential (PET-OMat) chose its cut and starting positions, from which r²SCAN relaxed it, with its middle held. A reconstruction may have been missed.", "The values leave out spin–orbit coupling.", "The remaining notes are on the crystal's structure and ground state.", "The gap in r²SCAN is typically 20 to 30% too narrow, by our tests."], "caution": "Some of these results are doubtful; see the notes after them.", "values": {"surface_energy_J_per_m2": 0.87, "ionisation_energy_eV": 6.93, "electron_affinity_eV": 3.81, "ionisation_energy_hse06_eV": 7.75, "electron_affinity_hse06_eV": 3.51, "gap_at_face_eV": 2.62, "filled_surface_states_above_valence_top_eV": 0.38, "empty_surface_states_below_conduction_bottom_eV": 0.12, "tensile_surface_stress_averaged_over_directions_N_per_m": 2.1, "outer_atoms_move_out_from_slab_middle_A": {"O": -0.07}}, "structure": {"cell": {"a": 11.067, "b": 5.427, "c": 7.504, "beta": 109.69}, "sites": [["Ca", "8f", 0.173, 0.4729, 0.3352], ["Te", "4a", 0, 0, 0], ["O", "4e", 0, 0.1249, 0.25], ["O", "8f", 0.1311, 0.2331, 0.0279], ["O", "8f", 0.1338, 0.2392, 0.6007]], "relaxed_in": "r²SCAN", "starting_structure": "a calculated one from the Alexandria database", "slab": {"atoms": 96, "thickness_A": 18.5, "surface_cell": {"a": 6.16, "b": 11.19, "gamma": 94.5}}}, "ground_state": {"method": "r²SCAN", "program": "dft", "energy_above_hull_meV_per_atom": 8, "magnetic_order": "none"}, "notes_on_the_results": {"notes": ["Relaxing moves O atoms by up to 1.0 Å, so the values are of a face that has rearranged, and may no longer end as it was cut.", "The remaining notes are on the crystal's structure and ground state.", "Another structure of this formula, one built by analogy with a form of Ca₂UO₅, in space group P2_1/c, lies 6 meV per atom below the crystal."]}, "run_times": {"this_property": ["The learned potential PET-OMat, first guess at the structure, which DFT may not use (16 atoms): 11 s on 4 vCPUs (AMD EPYC).", "The learned potential PET-OMat, screening and relaxations of candidate slabs, 3 runs (at most 128 atoms): from 93 s (1 face) to 16 min (14 faces) on 16 vCPUs, summing to 21 min.", "r²SCAN relaxation in a fixed cell (64 atoms, 6 k-points, cell with vacuum, 7 steps): 4 s on one H100 GPU.", "r²SCAN single point (64 atoms, 8 k-points, cell with vacuum): 31 s on 16 vCPUs (AMD EPYC).", "r²SCAN single point, 2 runs (16 atoms): 8 s (60 k-points) and 10 s (64 k-points) on 4 vCPUs (Intel Xeon 6975P-C).", "r²SCAN relaxation in a fixed cell, 4 runs (cell with vacuum): from 10 s (32 atoms, 9 k-points, 4 steps) to 56 s (96 atoms, 6 k-points, 8 steps) on 16 vCPUs (Intel Xeon), summing to 2.3 min.", "r²SCAN single point, 4 runs (cell with vacuum): from 10 s (64 atoms, 4 k-points) to 65 s (96 atoms, 8 k-points) on 16 vCPUs, summing to 2.0 min.", "r²SCAN single point, 3 runs (32 atoms): from 21 s (32 k-points) to 40 s (12 k-points, cell with vacuum) on 4 vCPUs (Intel Xeon), summing to 96 s.", "r²SCAN single point with band energies, 2 runs (cell with vacuum): 21 s (48 atoms, 12 k-points, bands at 22 k-points) and 2.3 min (96 atoms, 8 k-points, bands at 17 k-points) on 16 vCPUs.", "r²SCAN single point with band energies, 2 runs (16 atoms, bands at 1 k-point): 5 s (36 k-points) and 11 s (30 k-points) on 4 vCPUs (Intel Xeon).", "HSE06 single point with band energies (16 atoms, 30 k-points, bands at 2 k-points): 13 s on 16 vCPUs (Intel Xeon).", "HSE06 single point, 2 runs (cell with vacuum): 25 s (32 atoms, 6 k-points) and 2.2 min (64 atoms, 4 k-points) on 16 vCPUs.", "Together these used 8.6 vCPU-hours and 4 s of an H100.", "These runs were for 3 cuts of its faces together."]}}